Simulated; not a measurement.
{"formula": "C11H19NO", "space_group": "P-1", "property": "Bader charges", "method": {"name": "r²SCAN+rVV10, with Bader's analysis of the density", "program": "our DFT code", "known_error": "In our tests on over 100 crystals, our DFT code's and VASP's mean charges of an element differed by 0.01 e in the median, and by about 0.3 e at most, in perchlorates, where our DFT code's match a calculation with all the electrons."}, "notes": ["Sites are numbered by element in the order of the structure's list, and are given only where an element's atoms differ by 0.05 e or more.", "A Bader charge is not an oxidation state: in a salt it's usually smaller, and in an alloy it also counts how the atoms share the space.", "Our own script averages the atoms' charges, and gives any maximum of the density on a bond between two like atoms of a non-metal or metalloid to those atoms.", "The remaining notes are on the crystal's structure and ground state.", "In a crystal of molecules, the gap in r²SCAN+rVV10 was typically 35 to 45% narrower than by G₀W₀ in our tests."], "structure": {"cell": {"a": 7.102, "b": 8.768, "c": 8.812, "alpha": 104.41, "beta": 91, "gamma": 99.17}, "sites": [["C", "2i", 0.0168, 0.0617, 0.3054], ["C", "2i", 0.0247, 0.7063, 0.4682], ["C", "2i", 0.0998, 0.2031, 0.4394], ["C", "2i", 0.191, 0.8187, 0.8518], ["C", "2i", 0.1878, 0.9397, 0.7535], ["C", "2i", 0.2215, 0.7502, 0.4901], ["C", "2i", 0.2241, 0.5792, 0.1277], ["C", "2i", 0.2723, 0.1063, 0.8537], ["C", "2i", 0.2923, 0.5315, 0.2718], ["C", "2i", 0.3086, 0.899, 0.6113], ["C", "2i", 0.4641, 0.4478, 0.2382], ["H", "2i", 0.0223, 0.954, 0.3467], ["H", "2i", 0.0411, 0.3969, 0.623], ["H", "2i", 0.1152, 0.0572, 0.2106], ["H", "2i", 0.1054, 0.8467, 0.9538], ["H", "2i", 0.1074, 0.6473, 0.1533], ["H", "2i", 0.1355, 0.6967, 0.7841], ["H", "2i", 0.1744, 0.4729, 0.0325], ["H", "2i", 0.1771, 0.4509, 0.307], ["H", "2i", 0.1903, 0.14, 0.9571], ["H", "2i", 0.2724, 0.1955, 0.7861], ["H", "2i", 0.337, 0.8213, 0.8945], ["H", "2i", 0.3242, 0.9976, 0.5538], ["H", "2i", 0.3416, 0.6526, 0.0872], ["H", "2i", 0.4198, 0.1096, 0.8943], ["H", "2i", 0.4256, 0.3399, 0.1429], ["H", "2i", 0.4529, 0.8879, 0.648], ["H", "2i", 0.4182, 0.4746, 0.7975], ["H", "2i", 0.487, 0.7074, 0.4361], ["H", "2i", 0.5127, 0.4138, 0.3412], ["O", "2i", 0.2772, 0.2322, 0.4655], ["N", "2i", 0.3448, 0.6714, 0.4041]], "relaxed_in": "r²SCAN+rVV10", "starting_structure": "a measured one from the Crystallography Open Database"}, "values": {"mean_charges_e": {"C": 0.16, "H": 0.04, "O": -1.26, "N": -1.31}, "charges_of_unlike_sites_e": {"C1": -0.04, "C2": -0.06, "C3": 0.9, "C4": -0.02, "C5": 0.1, "C6": 0.53, "C7": -0.02, "C8": -0.02, "C9": 0.4, "C10": -0.01, "C11": -0.01, "H1": 0.04, "H2": 0.04, "H3": 0.02, "H4": -0.01, "H5": 0.01, "H6": 0.01, "H7": 0.01, "H8": 0.03, "H9": -0.01, "H10": 0.02, "H11": 0.0, "H12": 0.06, "H13": 0.01, "H14": 0.0, "H15": 0.01, "H16": 0.05, "H17": 0.0, "H18": 0.51, "H19": 0.05}, "mean_basin_volumes_Å3": {"C": 8.6, "H": 6.8, "O": 17.5, "N": 13.7}}, "ground_state": {"method": "r²SCAN+rVV10", "program": "our DFT code", "energy_above_hull_meV_per_atom": 83, "magnetic_order": "none"}, "notes_on_the_results": {"notes": ["The basins leave out 3% of the cell, where the density is under 0.001 electrons per bohr³.", "The remaining notes are on the crystal's structure and ground state.", "Its volume ends 7% smaller than in the measured structure from which it began. The calculation leaves out thermal and zero-point expansion."]}, "run_times": {"this_property": ["Our DFT code, r²SCAN+rVV10 single point with Bader charges (64 atoms, 90 k-points): 23 s on 16 vCPUs (AMD EPYC)."]}}